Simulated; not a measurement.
{"formula": "Ba3CaSn2", "space_group": "Ibam", "property": "vacancy", "of": {"defect": "Ca vacancy", "charge": 0}, "method": {"name": "r²SCAN supercell, relaxed in a fixed cell", "program": "dft", "known_error": "In 25 pure metals the vacancy's energy was 0.3 eV from the measured one on average and up to 1.1 eV off, and five vacancies other than O's in compounds with a gap were 0.2 to 1.1 eV too low; no alloy or metallic compound was checked, and of magnetic compounds only two oxides, whose O vacancies were 0.3 and 0.9 eV too high."}, "notes": ["It is in a supercell of 60 atoms that repeats every 14.8 Å.", "In the compound the chemical potential of Ca is at most its element's, and wherever it is lower, the vacancy costs less by as much.", "This functional tends to spread holes that may really be localised, with a distortion and a deep level, and no starting structure was made to localise a single one.", "Only the neutral defect was calculated, though in a crystal with a gap a charged one may cost less.", "The values leave out spin–orbit coupling."], "caution": "Some of these results are doubtful; see the notes after them.", "values": {"formation_energy_with_its_atom_put_in_its_element_eV": 1.99, "the_same_with_no_atom_moved_eV": 2.48, "element_as": "fcc Ca (space group Fm-3m)", "change_of_net_moment_muB": 0.0}, "structure": {"cell": {"a": 7.947, "b": 17.17, "c": 7.553}, "sites": [["Ba", "4a", 0, 0, 0.25], ["Ba", "8j", 0.2141, 0.3167, 0], ["Ca", "4b", 0.5, 0, 0.25], ["Sn", "8j", 0.2264, 0.6164, 0]], "relaxed_in": "r²SCAN", "starting_structure": "a calculated one from the Alexandria database"}, "ground_state": {"method": "r²SCAN", "program": "dft", "energy_above_hull_meV_per_atom": 58, "magnetic_order": "none"}, "notes_on_the_results": {"notes": ["Relaxing moves the nearest atoms: 4 Sn by 0.24 Å outwards; 2 Ca by 0.17 Å inwards.", "The crystal's gap in r²SCAN is 0.31 eV, and the vacancy leaves 2.0 holes in the valence band or near it. Electrons or holes crowd the band of so small a cell, and an estimate of that, 0.29 eV, has been taken off the energy. Even so, the vacancy's energy can lie 0.5 eV from a lone one's.", "A learned potential (PET-OMat) gave DFT its first guess, and found no other low minimum by pushing the atoms around this vacancy.", "The remaining notes are on the crystal's structure and ground state.", "In r²SCAN, a gap as narrow as this crystal's is often half the real one, or less."]}, "run_times": {"this_property": ["The learned potential PET-OMat, relaxations of a supercell with a vacancy (59 atoms, 1 defect position): 41 s on 16 vCPUs (AMD EPYC).", "r²SCAN relaxation in a fixed cell, 2 runs (4 k-points, 5 steps): 35 s (59 atoms) and 36 s (60 atoms) on 16 vCPUs (AMD EPYC).", "r²SCAN single point, 5 runs: from 21 s (59 atoms, 4 k-points) to 69 s (59 atoms, 4 k-points, spin-polarised) on 16 vCPUs, summing to 3.3 min.", "r²SCAN single point (12 atoms, 20 k-points): 10 s on 4 vCPUs (Intel Xeon).", "Together these used 84 vCPU-minutes.", "Its runs, timed or not, include those on the perfect crystal, but not any shared ones behind its element's energy."]}}